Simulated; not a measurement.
{"material": "amorphous Ge₃₉Sb₂₈Se₂₀Te₁₃", "family": "infrared chalcogenide glasses", "design": {"base": "Ge", "second": "Sb", "second_percent": 28, "third": "Se", "third_percent": 20, "fourth": "Te", "fourth_percent": 13}, "nominal_atomic_percent": {"Ge": 39.0, "Sb": 28.0, "Se": 20.0, "Te": 13.0}, "method": "One cell of this glass, which learned potentials quenched from the melt and DFT then relaxed. One cell's values scatter about the glass's. The melts were cooled under a load, which was chosen to bring six trial glasses near their measured densities. So fast a quench leaves more disorder than a real glass has, and the composition may really crystallise or unmix. VASP then calculated the cells in r²SCAN+rVV10 at one k-point, without spin. A cell counts as relaxed if no force is over 0.15 eV/Å. A learned potential proposes how the ions follow a strain or a field, and directions in which it slides are pinned. That can leave one cell's modulus a fifth too high. The moduli are Voigt's averages, an upper bound. Neighbours are counted within 0.4 Å of the sum of their covalent radii but not across four-membered rings, and their means are over the atoms. The mean bond length averages each kind of bond's median. The formation energy is from the elements' crystals and molecules, whose runs had their own cutoff and k-meshes, with no correction. The electrons' responses are plain r²SCAN's. The spectrum is of independent electrons on a finer mesh, with the empty bands raised by HSE06's shift. Tauc's line is fitted where α is 100,000 to 400,000 per cm. The index is at 1550 nm, from that spectrum alone. The index leaves out the defects' absorption, below the Tauc gap or under 0.25 eV in r²SCAN. A nearly gapless cell's index can be a fifth from the others'.", "check_against_measurements": {"summary": "Against measurements on chalcogenide films and glasses, this method's mean error, and its root-mean-square error in a change, were: density 3% low and 4% (32 cases, and 1 with no value); Young's modulus 14% low and 20% (32 cases); index 7% high and 11% (18 cases); dielectric constant κ 4% high and 24% (8 cases, and 2 with no value); Tauc gap 22% low and 29% (27 cases). Over amorphous materials of all sorts, they were 1% high and 2% for 50 bond lengths, and 1% high and 13% for 53 coordination numbers. Between like materials the Tauc gap did no better than predicting no change. There were too few cases to judge dielectric constant κ. No formation energy or thermal conductivity was compared.", "properties": {"density": {"bar": "met", "least_change_taken_as_resolved": "10%"}, "Young's modulus": {"bar": "missed, with an error in a change of 20%, against a bar of 13% and 44% for predicting no change", "least_change_taken_as_resolved": "22%"}, "refractive index": {"bar": "missed, with an error in a change of 11%, against a bar of 3.5% and 22% for predicting no change", "least_change_taken_as_resolved": "13%"}, "mean bond length": {"bar": "missed, with an error in a change of 2.7% among films, against a bar of 2% and 22% for predicting no change", "least_change_taken_as_resolved": "4%"}, "mean coordination number": {"bar": "missed, with an error in a change of 13% (15% among films), against a bar of 10% and 69% for predicting no change", "least_change_taken_as_resolved": "17%"}}, "failed": {"Tauc gap, between like materials": "an error in a change of 29%, against a bar of 9% and 24% for predicting no change"}}, "atoms_in_the_cell": {"Ge": 39, "Sb": 28, "Se": 20, "Te": 13}, "density_g_per_cm3": 5.539, "youngs_modulus_gpa": 38.457, "mean_coordination": 3.12, "mean_bond_length_angstrom": 2.648, "formation_energy_ev_per_atom": 0.022, "bulk_modulus_gpa": 28.114, "shear_modulus_gpa": 15.117, "failures": [], "structure_from_the_learned_potential": {"cubic_cell_side_angstrom": 14.204, "positions_angstrom": {"Ge": [[8.795, 7.475, 5.345], [2.369, 8.846, 2.351], [11.734, 8.889, 7.447], [13.513, 1.746, 4.536], [12.089, 5.7, 5.47], [2.45, 0.755, 2.66], [1.407, 0.662, 11.17], [13.489, 11.985, 12.567], [3.735, 10.384, 5.426], [4.163, 12.778, 10.037], [0.931, 8.734, 7.199], [13.156, 7.594, 4.212], [8.971, 0.809, 13.039], [4.898, 0.955, 10.093], [13.949, 4.149, 4.895], [9.705, 5.2, 4.947], [10.673, 5.32, 9.582], [9.681, 11.152, 0.684], [4.106, 0.651, 6.175], [11.871, 8.59, 2.403], [0.573, 0.485, 1.069], [7.295, 11.57, 12.245], [13.721, 2.375, 8.421], [7.128, 13.544, 13.74], [1.274, 6.975, 3.541], [13.365, 9.42, 5.747], [11.466, 0.954, 5.784], [0.735, 10.429, 8.892], [12.046, 6.463, 7.815], [4.828, 9.666, 14.171], [3.227, 8.367, 6.724], [5.189, 5.916, 4.054], [10.302, 0.282, 2.249], [2.961, 6.388, 5.287], [12.523, 8.58, 11.002], [9.63, 9.501, 6.455], [4.327, 8.391, 8.999], [4.464, 3.094, 7.172], [0.256, 6.588, 8.149]], "Sb": [[5.937, 2.798, 11.889], [12.166, 1.92, 11.954], [0.654, 7.182, 10.864], [5.053, 0.987, 14.064], [0.605, 4.677, 2.373], [9.593, 11.611, 4.769], [13.499, 11.992, 5.168], [9.478, 5.18, 2.262], [12.352, 10.619, 9.366], [6.987, 12.027, 6.782], [11.244, 12.732, 6.817], [6.23, 10.321, 4.513], [1.576, 4.602, 6.819], [9.512, 2.074, 10.756], [8.408, 3.742, 6.79], [11.711, 11.242, 2.693], [6.333, 2.393, 2.037], [3.344, 4.108, 11.781], [2.379, 9.462, 10.738], [2.059, 11.216, 3.561], [11.957, 7.171, 0.144], [3.738, 5.637, 14.202], [6.54, 7.07, 11.002], [4.056, 12.304, 7.29], [9.519, 11.553, 10.778], [4.143, 12.925, 2.294], [7.894, 5.013, 12.556], [0.61, 6.734, 13.898]], "Se": [[13.369, 0.326, 10.201], [5.446, 10.941, 10.865], [9.705, 1.628, 4.3], [6.071, 1.288, 7.995], [6.105, 3.863, 5.419], [4.395, 7.657, 12.668], [9.398, 2.125, 0.77], [6.383, 7.781, 5.506], [1.413, 9.145, 0.18], [7.986, 12.762, 1.64], [0.294, 12.363, 0.651], [10.523, 7.272, 11.097], [1.447, 0.584, 4.837], [12.097, 4.967, 1.676], [12.292, 9.81, 13.084], [12.894, 1.537, 2.182], [11.361, 2.509, 7.621], [2.363, 12.781, 11.703], [2.648, 1.702, 9.403], [4.705, 8.372, 2.118]], "Te": [[8.828, 13.879, 9.38], [13.367, 4.064, 10.543], [7.962, 9.932, 8.444], [6.518, 5.203, 0.824], [5.887, 14.057, 4.25], [3.552, 3.168, 2.609], [7.543, 9.377, 13.627], [9.249, 8.048, 2.685], [4.503, 5.623, 9.515], [0.981, 12.687, 7.639], [1.197, 2.181, 13.33], [8.266, 6.13, 8.294], [10.83, 13.056, 13.119]]}}, "structure_relaxed_by_dft": {"cubic_cell_side_angstrom": 14.164, "positions_angstrom": {"Ge": [[8.694, 7.321, 5.435], [2.367, 8.79, 2.416], [11.715, 8.861, 7.417], [13.343, 1.632, 4.583], [12.055, 5.565, 5.461], [2.356, 0.824, 2.672], [1.189, 0.586, 11.065], [13.36, 11.962, 12.447], [3.869, 10.393, 5.462], [4.112, 12.788, 10.082], [1.0, 8.687, 7.044], [13.088, 7.452, 4.156], [9.51, 0.677, 12.21], [4.828, 0.983, 10.083], [13.881, 4.008, 4.954], [9.672, 5.111, 4.946], [10.53, 5.605, 9.44], [9.978, 11.197, 0.441], [4.199, 0.627, 6.303], [11.752, 8.386, 2.322], [0.533, 0.504, 1.045], [7.208, 11.563, 12.157], [13.528, 2.209, 8.567], [7.52, 13.704, 13.443], [1.311, 6.873, 3.58], [13.315, 9.346, 5.653], [11.266, 0.898, 5.902], [0.763, 10.344, 8.774], [12.138, 6.442, 7.742], [4.467, 9.511, 14.011], [3.345, 8.329, 6.694], [5.328, 5.892, 3.99], [9.987, 0.168, 2.394], [3.067, 6.339, 5.245], [12.674, 8.495, 10.971], [9.61, 9.405, 6.368], [4.349, 8.25, 9.046], [4.391, 3.282, 7.361], [0.374, 6.567, 8.112]], "Sb": [[5.729, 2.816, 11.874], [11.413, 2.814, 12.353], [0.898, 6.883, 10.748], [5.247, 0.901, 13.967], [0.698, 4.539, 2.446], [9.677, 11.401, 4.492], [13.39, 11.952, 5.207], [9.357, 5.027, 2.291], [12.371, 10.573, 9.334], [7.02, 12.204, 7.207], [10.991, 12.578, 6.819], [6.421, 10.853, 4.664], [1.639, 4.588, 6.784], [9.208, 3.616, 10.795], [8.353, 3.622, 6.737], [11.859, 11.043, 2.518], [6.735, 2.427, 1.767], [3.053, 3.997, 11.545], [2.36, 9.39, 10.65], [2.037, 11.151, 3.7], [11.943, 6.916, 0.099], [3.579, 5.381, 14.123], [6.786, 7.607, 11.463], [4.001, 12.293, 7.404], [9.408, 11.181, 10.673], [3.902, 12.832, 2.223], [8.725, 5.726, 12.747], [0.674, 6.664, 13.886]], "Se": [[13.189, 0.247, 10.187], [5.366, 10.891, 10.743], [9.386, 1.527, 4.547], [6.062, 1.302, 8.013], [5.989, 3.81, 5.455], [4.298, 7.421, 12.499], [9.206, 2.058, 0.878], [6.349, 7.717, 5.415], [1.496, 9.088, 0.187], [8.063, 12.646, 1.433], [0.561, 12.361, 0.497], [10.33, 7.593, 10.881], [1.402, 0.655, 4.863], [11.925, 4.841, 1.766], [12.445, 9.646, 13.078], [12.757, 1.381, 2.232], [11.159, 2.424, 7.755], [2.32, 12.722, 11.667], [2.553, 1.63, 9.335], [4.709, 8.396, 2.074]], "Te": [[9.21, 13.788, 9.737], [13.257, 4.073, 10.543], [7.918, 9.816, 8.433], [6.504, 4.969, 0.368], [5.791, 13.719, 4.184], [3.441, 3.242, 2.542], [7.33, 9.355, 13.664], [9.151, 7.925, 2.682], [4.542, 5.428, 9.395], [0.994, 12.624, 7.53], [0.841, 2.204, 13.201], [8.202, 6.13, 8.153], [11.303, 13.369, 13.636]]}}, "run_times": ["melt and quench on a learned NEP in LAMMPS, and an anneal on PET-MAD-S 1.6, 6 runs (100 atoms): 1,169 to 2,449 s each on 4 vCPUs (AMD EPYC).", "r²SCAN+rVV10 relaxation in VASP, 6 runs (100 atoms): 470 to 2,065 s each on 16 vCPUs (AMD EPYC, Intel Xeon).", "r²SCAN response to a field in VASP, 2 runs (100 atoms): 2,005 to 2,971 s each on 16 vCPUs (AMD EPYC).", "r²SCAN+rVV10 force constants in VASP, 2 runs (100 atoms): 447 to 687 s each on 16 vCPUs (AMD EPYC, Intel Xeon).", "r²SCAN+rVV10 elastic constants in VASP, 6 runs (100 atoms): 681 to 1,031 s each on 16 vCPUs (AMD EPYC, Intel Xeon).", "HSE06 levels in VASP, 4 runs (100 atoms): 158 to 217 s each on 16 vCPUs (AMD EPYC).", "r²SCAN optical spectrum in VASP, 4 runs (100 atoms): 337 to 696 s each on 16 vCPUs (Intel Xeon).", "r²SCAN response to a field in VASP, with no result, 2 runs: 78 to 5,559 s each on 16 vCPUs (AMD EPYC)."]}